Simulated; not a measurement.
{"formula": "RbGdW2O8", "space_group": "C2/c", "property": "band gap", "method": {"name": "HSE06, without phonons or spin–orbit coupling, but for the values that name the coupling", "program": "dft"}, "notes": ["HSE06's band edges were sought on its k-mesh, at points where the ground state's bands lie at or near their edges, and where its own levels pointed to a narrower gap. So a place that symmetry doesn't fix is usually taken from those bands, and is only rough.", "That is with the moments along c, and is only an estimate, since a magnet's band edges may be other states in the two methods.", "Coordinates of k are in the reciprocal axes of the conventional cell.", "The remaining notes are on the crystal's structure and ground state.", "r²SCAN can choose the wrong magnetic order, or give one to a crystal that really has none."], "caution": "The crystal's structure or ground state is in some doubt; see the notes after the results.", "values": {"band_gap_eV": 5.2, "gap_type": "direct", "valence_top_at": "near k = (0, 0.4, 0)", "conduction_bottom_at": "near k = (0, 0.4, 0)", "least_direct_gap_eV": 5.2, "band_gap_with_spin_orbit_eV": 5.17}, "structure": {"cell": {"a": 10.729, "b": 10.537, "c": 7.604, "beta": 130.53}, "sites": [["Rb", "4e", 0, 0.1977, 0.25], ["Gd", "4e", 0, 0.7726, 0.25], ["W", "8f", 0.1942, 0.499, 0.732], ["O", "8f", 0.0237, 0.3931, 0.9719], ["O", "8f", 0.1301, 0.0785, 0.6939], ["O", "8f", 0.1881, 0.4291, 0.4379], ["O", "8f", 0.2273, 0.1569, 0.1317]], "relaxed_in": "r²SCAN", "starting_structure": "a measured one from the Crystallography Open Database"}, "ground_state": {"method": "r²SCAN", "program": "dft", "energy_above_hull_meV_per_atom": 0, "band_gap_eV": 4.12, "band_gap_with_spin_orbit_eV": 4.09, "magnetic_order": "antiferromagnetic", "kind_of_order_is_decided_in_this_method": false}, "notes_on_the_results": {"notes": ["The gap with spin–orbit coupling is HSE06's, less the 0.03 eV that the coupling takes from the gap in r²SCAN on this structure.", "The remaining notes are on the crystal's structure and ground state.", "Learned potentials relaxed some other structures of this formula and put them higher, and DFT didn't calculate them, so one may still be lower.", "The magnetic order is undecided, since the lowest states are too close to rank with confidence."], "on_the_method": {"known_error": "In our tests on 35 oxides of early transition metals to which it gave over 4 eV, HSE06's gap was always wider than the measured one, mostly an edge of absorption, by 1.0 eV on average."}}, "run_times": {"this_property": ["HSE06 single point with band energies (24 atoms, 16 k-points, bands at 5 k-points, spin-polarised): 2.0 min on 16 vCPUs (AMD EPYC)."]}}